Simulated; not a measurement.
{"formula": "ZrCoB4", "space_group": "Pbam", "property": "plasma frequency and Fermi velocity", "method": {"name": "r²SCAN", "program": "The DFT code and BoltzTraP2 26.3.1", "known_error": "In our tests on 28 metals, its plasma frequencies missed the measured ones by 13% in the median and were mostly too high, most of all in the magnets Fe and FeSn, at 1.7 and 2.6 times the measured."}, "notes": ["BoltzTraP2 interpolated the bands from 444 irreducible k-points. The sums over the Fermi surface are at 300 K, without spin–orbit coupling. The plasma frequency is Drude's, unscreened. All electrons are taken to have one mean free path λ, which isn't calculated. Correlations that make electrons heavier are left out."], "values": {"plasma_frequency_eV": 2.87, "rms_fermi_velocity_1e5_m_per_s": 2.98, "resistivity_times_mean_free_path_1e-16_ohm_m2": 19.2, "lowest_plasma_frequency_eV": 2.27, "highest_plasma_frequency_eV": 3.33, "resistivity_times_mean_free_path_along_best_axis_1e-16_ohm_m2": 14.6, "resistivity_times_mean_free_path_along_worst_axis_1e-16_ohm_m2": 32.0}, "structure": {"cell": {"a": 5.774, "b": 11.209, "c": 3.229}, "sites": [["Zr", "4g", 0.1284, 0.1512, 0], ["Co", "4g", 0.137, 0.411, 0], ["B", "4h", 0.0233, 0.6929, 0.5], ["B", "4h", 0.1137, 0.5471, 0.5], ["B", "4h", 0.1335, 0.9669, 0.5], ["B", "4h", 0.2118, 0.8131, 0.5]], "relaxed_in": "r²SCAN", "starting_structure": "a calculated one from the Open Quantum Materials Database"}, "ground_state": {"method": "r²SCAN", "program": "dft", "energy_above_hull_meV_per_atom": 0, "magnetic_order": "none"}, "notes_on_the_results": {"notes": ["The plasma frequency is 3.33 eV along c, 2.89 along a and 2.27 along b, with a root mean square of 2.87. On their own k-mesh, these sums have 0.31 states per eV and atom at the Fermi level.", "The resistivity times λ is 14.6 × 10⁻¹⁶ Ω m² along c, 17.6 along a and 32.0 along b, with a harmonic mean of 19.2."]}, "run_times": {"this_property": ["r²SCAN single point with band energies, 5 runs (24 atoms, 216 k-points): from 13 s (bands at 78 k-points) to 26 s (bands at 320 k-points) on 16 vCPUs (AMD EPYC), summing to 1.8 min.", "BoltzTraP2, band interpolation and Boltzmann transport, 3 runs (24 atoms, 8 bands): from 3 s (78 irreducible k-points) to 4 s (444 irreducible k-points) on 4 vCPUs (AMD EPYC), summing to 11 s.", "Together these used 29 vCPU-minutes."]}}